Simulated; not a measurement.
{"formula": "Bi4Si3O12", "space_group": "I-43d", "property": "elastic stiffness", "method": {"name": "r²SCAN, from the stresses under strains of about 1% with the atoms relaxed, at 0 K", "program": "dft", "known_error": "In our tests of r²SCAN on semiconductors and insulators without moments, the bulk modulus was typically 6% from the measured one (167 crystals), and the shear modulus 4%, mostly too high (57)."}, "notes": ["The constants are the independent ones, in Voigt's notation.", "The first three moduli are a polycrystal's, as Hill's means of Reuss's and Voigt's bounds, and they give the sound speeds and the Debye temperature. The hydrostatic bulk modulus is a single crystal's, in the limit of zero pressure. The minimum conductivity is Cahill's estimate of what vibrations alone would carry in the same solid fully disordered, at high temperature, and isn't the crystal's.", "An elastically stable crystal can still have unstable vibrations.", "The values leave out spin–orbit coupling.", "The remaining notes are on the crystal's structure and ground state.", "With spin–orbit coupling a gap in r²SCAN is usually too narrow, so it needn't be nearer the real one than the gap without."], "caution": "The crystal's structure or ground state is in some doubt; see the notes after the results.", "values": {"bulk_modulus_GPa": 65.4, "shear_modulus_GPa": 55.7, "young_modulus_GPa": 130, "poisson_ratio": 0.17, "elastically_stable": true, "elastic_constants_GPa": {"C11": 144, "C12": 26.0, "C44": 53.5}, "density_g_per_cm3": 6.74, "hydrostatic_bulk_modulus_GPa": 65.4, "bulk_modulus_bounds_GPa": [65.4, 65.4], "shear_modulus_bounds_GPa": [55.6, 55.7], "universal_anisotropy_index": 0.01, "bulk_over_shear_modulus": 1.17, "young_moduli_along_x_y_z_GPa": [136, 136, 136], "linear_compressibilities_along_x_y_z_per_TPa": [5.1, 5.1, 5.1], "longitudinal_sound_speed_km_per_s": 4.55, "transverse_sound_speed_km_per_s": 2.87, "mean_sound_speed_km_per_s": 3.16, "debye_temperature_K": 387, "minimum_lattice_thermal_conductivity_W_per_m_K": 0.97}, "measured": ["Measured: density 6.8 g/cm³ (single crystal).", "Measured: density 6.6 g/cm³ (eulytite, 298 K).", "Measured: density 6.6 g/cm³ (eulytite)."], "structure": {"cell": {"a": 10.311}, "sites": [["Bi", "16c", 0.0839, 0.0839, 0.0839], ["Si", "12a", 0.375, 0, 0.25], ["O", "48e", 0.038, 0.1179, 0.6903]], "relaxed_in": "r²SCAN", "starting_structure": "a measured one from the Crystallography Open Database"}, "ground_state": {"method": "r²SCAN", "program": "dft", "energy_above_hull_meV_per_atom": 0, "magnetic_order": "none"}, "notes_on_the_results": {"notes": ["The remaining notes are on the crystal's structure and ground state.", "The ground state's band edges weren't searched for again with spin–orbit coupling, so its gap with that may be too wide.", "Without spin–orbit coupling, a wide gap in r²SCAN of an oxide of Bi is typically within about 10% of the measured edge of absorption."]}, "run_times": {"this_property": ["r²SCAN relaxation in a fixed cell for the elastic constants, 3 runs (38 atoms, 32 k-points): from 24 s (4 steps) to 2.0 min (7 steps) on 16 vCPUs, summing to 3.8 min."]}}